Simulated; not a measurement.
{"molecule": "Ru(allyl)(CO)2", "what": "The cross section and rate for the ionisation of (allyl)dicarbonylruthenium by electrons, with its polarisability, in the gas", "formula": "C5H5O2Ru", "ligands": {"allyl": "allyl", "CO": "carbonyl"}, "about": "Each species is calculated as one molecule in vacuum, in its lowest form found. Molecules are chosen to fill series, and some have never been made.", "series": ["The ions of M(allyl)(CO)2, in the gas", "The ions of Ru(CO)2X, in the gas", "The ions of Ru(allyl)ₙ(CO)2, in the gas", "The ions of Ru(allyl)(CO)ₙ, in the gas"], "method": {"structure": "The lowest form found of the neutral, a doublet, from starts that the learned potential OrbMol-v2 proposed. It was relaxed in ωB97X-D3(BJ), in PySCF.", "cross_section": "The binary-encounter-Bethe (BEB) model of Kim and Rudd (Phys. Rev. A 50, 3954), a formula with no fitted constant, on the binding and kinetic energies of Hartree–Fock orbitals from PySCF 2.15.1. Those are in def2-TZVP. The level with the largest share (86%) of the orbital that ωB97X-D3(BJ)'s ion lacks is moved to ωB97M-V's vertical ionisation energy, as is any that lies above that, and the others keep Hartree–Fock's energies, which are often too deep. The rates depend strongly on those levels, so they're rougher than the peak. It's the total over all the ions that a collision gives, but leaves out excitation followed by autoionisation. Orbitals of like energies are listed together. Atoms beyond Ne have that basis uncontracted, and SBKJC core potentials, after Huo and Kim (Chem. Phys. Lett. 319, 576). Ionisation from those cores is left out.", "on_G₀W₀'s_levels": "The same sum, on ωB97X-D3(BJ)'s orbitals in that basis, with their binding energies from PySCF's G₀W₀ (density-fitted, by analytic continuation), and with no level moved. Each estimates a band of the photoelectron spectrum, without spin–orbit coupling, though beyond about 20 eV a real band often breaks up into satellites. Levels that DFT puts deeper than 40 eV only keep DFT's energies, and are marked so. A level's make-up is Löwdin's, in the free atoms' orbitals. Each spin has levels of its own, which only roughly stand for the ion's multiplets.", "dipole_and_polarisability": "ωB97M-V without its VV10 term, in PySCF, with all electrons in x2c-TZVPPall and diffuse functions. The polarisability is the electronic part alone, from the dipole in small static fields."}, "checks_against_measurements": ["On 1 measured peak cross section of a transition metal's compound, BEB on Hartree–Fock's levels is off by 0.30 Å² (2.0%), but that is too few to judge. BEB on G₀W₀'s levels is off by 9.7%.", "The rates, and the cross sections away from the peak, aren't checked.", "On 23 measured first photoelectron bands of transition metals' compounds (mostly closed shells), G₀W₀ is off by a mean of 0.25 eV (2.6%) and at most 0.7 eV, which passes the limit of 5% that was set beforehand. Their deeper levels aren't checked.", "On 16 measured polarisabilities (of hydrides, halides, three metallocenes and OsO4), ωB97M-V is off by a mean of 0.31 Å³ (3.6%), which passes the limit of 6% that was set beforehand, as do its trends. It had no case like this one, so this counts as unchecked."], "vertical_ionisation_energy_eV": {"ωB97M-V": 8.35, "PBE0-D3(BJ)": 8.44, "r²SCAN-D4": 8.56, "B2GP-PLYP-D3(BJ)": 8.61, "CCSD(T)": 8.45}, "Hartree–Fock_orbitals_[binding_eV,kinetic_eV,electrons]": [[9.2, 34.8, 2], [9.7, 54.8, 1], [10.2, 62.3, 2, "moved to the ionisation energy"], [10.4, 53.6, 1], [10.8, 62.3, 3], [12.3, 32.1, 1], [12.3, 36.4, 1], [14.6, 31.8, 4], [16.2, 32.4, 2], [17.1, 52.7, 6], [17.3, 50.6, 4], [17.7, 46.6, 2], [18.1, 31.5, 2], [20.9, 32.9, 2], [21.7, 68.2, 4], [25.1, 37.9, 2], [29.6, 39.7, 2], [40.7, 77.4, 4], [57.7, 60.5, 1], [59.0, 59.2, 2], [60.7, 59.5, 3], [86.1, 37.2, 1], [87.9, 37.1, 1], [307.3, 436.0, 10], [561.7, 794.4, 4]], "BEB_cross_section_Å²": {"10 eV": 0.345, "12 eV": 1.22, "15 eV": 2.81, "20 eV": 6.01, "30 eV": 11.5, "50 eV": 16.3, "70 eV": 17.6, "100 eV": 17.6, "200 eV": 14.5, "500 eV": 8.79, "1000 eV": 5.4}, "its_peak": {"eV": 82, "Å²": 17.8}, "BEB_rate_coefficient_for_Maxwellian_electrons_m³_per_s": {"kT = 2 eV": {"value": 6e-16, "with_the_methods'_highest_and_lowest_ionisation_energies": [5.6e-16, 6e-16]}, "kT = 3 eV": {"value": 4.1e-15, "with_the_methods'_highest_and_lowest_ionisation_energies": [3.9e-15, 4.1e-15]}, "kT = 5 eV": {"value": 2.4e-14, "with_the_methods'_highest_and_lowest_ionisation_energies": [2.3e-14, 2.4e-14]}, "kT = 10 eV": {"value": 1.2e-13, "with_the_methods'_highest_and_lowest_ionisation_energies": [1.2e-13, 1.2e-13]}}, "on_G₀W₀'s_levels": {"G₀W₀_levels_[binding_eV,kinetic_eV,electrons,make-up]": [[8.5, 60.1, 2, "76% Ru 4d"], [8.8, 57.6, 2, "70% Ru 4d"], [8.9, 48.4, 1, "44% Ru 4d, 43% C 2p"], [9.1, 41.8, 1, "59% C 2p, 29% Ru 4d"], [9.1, 60.7, 2, "75% Ru 4d"], [9.2, 53.0, 1, "57% Ru 4d, 31% C 2p"], [11.6, 33.8, 2, "78% C 2p"], [13.5, 33.2, 4, "60% C 2p, 30% H 1s"], [14.9, 34.6, 2, "64% C 2p, 22% H 1s"], [15.3, 52.4, 11, "50% O 2p, 29% C 2p"], [15.6, 50.2, 1, "55% O 2p, 35% C 2p"], [16.6, 29.3, 2, "60% C 2p, 25% H 1s"], [18.5, 69.1, 2, "49% O 2p, 22% C 2s"], [18.6, 61.0, 2, "38% O 2p, 24% C 2s"], [18.9, 37.7, 2, "32% C 2p, 26% C 2s"], [22.0, 38.9, 2, "48% C 2s, 24% C 2p"], [25.4, 40.5, 2, "66% C 2s"], [34.3, 78.5, 4, "57% O 2s"], [52.5, 60.1, 3, "98% Ru 4p", "DFT's"], [53.4, 60.0, 3, "98% Ru 4p", "DFT's"], [76.4, 37.4, 2, "94% Ru 4s", "DFT's"], [281.2, 435.4, 10, "99% C 1s", "DFT's"], [524.9, 793.7, 4, "100% O 1s", "DFT's"]], "BEB_cross_section_Å²": {"10 eV": 0.62, "12 eV": 1.78, "15 eV": 3.71, "20 eV": 7.91, "30 eV": 14.1, "50 eV": 19.3, "70 eV": 20.6, "100 eV": 20.3, "200 eV": 16.6, "500 eV": 9.95, "1000 eV": 6.09}, "its_peak": {"eV": 78, "Å²": 20.7}, "BEB_rate_coefficient_for_Maxwellian_electrons_m³_per_s": {"kT = 2 eV": 8.6e-16, "kT = 3 eV": 5.6e-15, "kT = 5 eV": 3.1e-14, "kT = 10 eV": 1.5e-13}, "agreement": "Its first level, at 8.42 eV, is 1% above ωB97M-V's vertical ionisation energy without its spin–orbit shift. Its peak is 16% above that on Hartree–Fock's levels, and its rate at kT = 3 eV is 37% above theirs."}, "in_ωB97M-V": {"dipole_moment_D": 2.14, "mean_polarisability_Å³": 15.3}, "atoms_in_ωB97X-D3(BJ)_Å": "Ru 0.000 0.000 0.000; C -0.984 -1.173 1.596; C 0.418 -1.233 1.757; C 1.268 -1.665 0.715; H -1.593 -0.721 2.382; H -1.491 -1.939 0.993; H 0.865 -0.666 2.584; H 2.350 -1.583 0.840; H 0.934 -2.469 0.045; C 1.123 0.563 -1.430; O 1.806 0.865 -2.299; C -1.477 1.126 -0.418; O -2.389 1.774 -0.661", "run_times": ["ωB97X-D3(BJ) relaxations of a neutral species, with its vibrations, and its single points in four functionals and with spin–orbit coupling, and its ions at that structure, its Hartree–Fock orbitals and its dipole in small fields, in PySCF (13 atoms): 1,115 s on 8 vCPUs (AMD EPYC).", "ωB97X-D3(BJ) single points of a neutral and its cation, with the neutral's Hartree–Fock orbitals and G0W0 levels, in PySCF (13 atoms): 96 s on 8 vCPUs (AMD EPYC)."]}